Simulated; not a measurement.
{"formula": "Rb2MgHg3F12", "space_group": "R-3m", "property": "band gap", "method": {"name": "HSE06, without phonons or spin–orbit coupling", "program": "dft", "known_error": "In our tests HSE06 and r²SCAN disagreed on which magnets are half-metals, as on Co₂MnSi and Co₂FeSi, and we have no test of one spin's gap against measurement."}, "notes": ["HSE06 exaggerates a metal's splitting of the spins, and can make a half-metal of one that really has no such gap, or no moments.", "The calculation keeps the crystal's symmetry, so it could miss a gap that needs orbitals or charges to order, or atoms to pair.", "The remaining notes are on the crystal's structure and ground state.", "Without a U, r²SCAN can turn an insulating oxide or halide with moments into a metal.", "r²SCAN can give a metal moments that are too large, or that the real one lacks, and can choose the wrong order."], "values": {"band_gap_eV": 0.0, "gap_of_one_spin_eV": 4.77, "sizes_of_the_largest_moments_within_atomic_spheres_μB": {"Hg": 0.22, "F": 0.13}}, "structure": {"cell": {"a": 7.988, "c": 18.421}, "sites": [["Rb", "6c", 0, 0, 0.3406], ["Mg", "3a", 0, 0, 0], ["Hg", "9d", 0.5, 0, 0.5], ["F", "18h", 0.1208, 0.8792, 0.9434], ["F", "18h", 0.1294, 0.8706, 0.2095]], "relaxed_in": "r²SCAN", "starting_structure": "a calculated one from the Alexandria database"}, "ground_state": {"method": "r²SCAN", "program": "dft", "energy_above_hull_meV_per_atom": 80, "band_gap_eV": 0.0, "band_gap_with_spin_orbit_eV": 0.0, "magnetic_order": "ferromagnetic"}, "notes_on_the_results": {"notes": ["It is a half-metal in HSE06: the majority spin has a gap of 4.77 eV, with the Fermi level about 0.8 eV above the gap's lower edge.", "In r²SCAN it is a half-metal too.", "The remaining notes are on the crystal's structure and ground state.", "The ground state's Fermi level lies about 0.3 eV below a gap of about 2.9 eV, with 2 holes between them for every 18 atoms."]}, "run_times": {"this_property": ["HSE06 single point with band energies (18 atoms, 50 k-points, bands at 6 k-points, spin-polarised): 1.9 min on 16 vCPUs (Intel Xeon)."]}}